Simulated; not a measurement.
{"formula": "Na3FeSiO4(BO3)", "space_group": "P2_1/m", "property": "effective masses", "method": {"name": "r²SCAN+U without spin–orbit coupling or phonons, as the bare bands' conductivity masses, averaged over each edge's carriers at 300 K", "program": "The DFT code and BoltzTraP2 26.3.1"}, "notes": ["A carrier's mass is the harmonic mean over directions.", "The distance to the next band is the least at one k-point, among the states within 0.1 eV of the edge.", "The masses are averaged over magnetic domains.", "The moments are held in their order, which a real crystal may have lost at 300 K. Another order, even of nearly the same energy, can halve or double a heavy mass.", "Values are capped at 50 mₑ. A heavier mass is only rough, and the interpolation's noise can make it far too light.", "These masses can depend strongly on the U, and with the same U two codes differed by a quarter in one of our tests. Real carriers in such a crystal may hop as small polarons, which are left out.", "The remaining notes are on the crystal's structure and ground state.", "In our tests on oxides, the gap in r²SCAN with a U missed measured ones by 0.5 eV on average, and was about as often too wide as too narrow.", "r²SCAN+U can choose the wrong magnetic order, or give one to a crystal that really has none."], "caution": "Some of these results are doubtful; see the notes after them.", "values": {"electron_mass_mₑ": 30, "electron_masses_by_direction_mₑ": {"along a": 10, "normal to the ab plane": "over 50", "along b": "over 50"}, "electron_density_of_states_mass_mₑ": 18, "effective_density_of_conduction_states_at_300_K_per_cm3": 2e+21, "distance_to_the_next_conduction_band_of_its_spin_eV": 0.0, "hole_mass_mₑ": 1.9, "hole_masses_by_direction_mₑ": {"along b": 0.66, "along a": 33, "normal to the ab plane": "over 50"}, "hole_density_of_states_mass_mₑ": 7.5, "effective_density_of_valence_states_at_300_K_per_cm3": 5.1e+20, "distance_to_the_next_valence_band_of_its_spin_eV": 0.01}, "structure": {"cell": {"a": 5.134, "b": 6.702, "c": 8.778, "beta": 92.13}, "sites": [["Na", "2e", 0.2243, 0.25, 0.0885], ["Na", "4f", 0.2603, 0.5121, 0.7318], ["Fe", "2e", 0.7884, 0.25, 0.6602], ["Si", "2e", 0.2774, 0.25, 0.4215], ["B", "2e", 0.7246, 0.25, 0.9327], ["O", "2e", 0.1177, 0.25, 0.5782], ["O", "2e", 0.5293, 0.25, 0.8185], ["O", "2e", 0.5904, 0.25, 0.4744], ["O", "2e", 0.6865, 0.25, 0.0813], ["O", "2e", 0.9651, 0.25, 0.8667], ["O", "4f", 0.2149, 0.0564, 0.3162]], "relaxed_in": "r²SCAN+U (U = 2.5 eV on Fe)", "starting_structure": "a calculated one from the Materials Project"}, "ground_state": {"method": "r²SCAN+U", "program": "dft", "energy_above_hull_meV_per_atom": 41, "magnetic_order": "antiferromagnetic"}, "notes_on_the_results": {"notes": ["Electrons: 10.2 mₑ along a, 1300 normal to the ab plane and 1500 along b, with a harmonic mean of 30.3. Their density-of-states mass, with all bands and valleys, is 18.3 mₑ. At the edge's own wavevector, the next band of its spin lies 0.01 eV higher. Among the states within 0.1 eV of the edge, that vertical distance falls to zero.", "Holes: 0.66 mₑ along b, 33.1 along a and 860 normal to the ab plane, with a harmonic mean of 1.94. Their density-of-states mass, with all bands and valleys, is 7.47 mₑ. At the edge's own wavevector, the next band of its spin lies 0.05 eV lower. Among the states within 0.1 eV of the edge, that vertical distance falls to about 0.01 eV.", "The gap of these bands, 0.53 eV, is well under HSE06's, 1.49, but HSE06 can overstate the gaps of such compounds, so either may be the nearer.", "The real crystal may be a metal, without these band edges.", "The magnetic cell is twice as large as the crystal's primitive cell. That folds the bands, so the next band can be the same one, brought from another wavevector."], "on_the_method": {"known_error": "We have no test on magnets or on bands as narrow as its electrons', whose masses depend strongly on the functional and the U, and whose real carriers often hop as small polarons."}}, "run_times": {"this_property": ["r²SCAN+U single point with band energies, 5 runs (52 atoms, 72 k-points, spin-polarised): from 2.3 min (bands at 46 k-points) to 9.0 min (bands at 320 k-points) on 16 vCPUs (Intel Xeon), summing to 29 min.", "BoltzTraP2, band interpolation and Boltzmann transport (52 atoms, 14 bands, 567 irreducible k-points): 6 s on 4 vCPUs (AMD EPYC).", "Together these used 7.7 vCPU-hours."]}}